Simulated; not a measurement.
{"formula": "Mn2RuIr", "space_group": "P4/mmm", "property": "optical response and colour of a metal", "method": {"name": "r²SCAN", "program": "dft", "known_error": "In our tests on 21 metals, its reflectance near 633 nm missed the measured one by 4 percentage points in the median, but by 19 to 28 in copper, TiN and AuAl₂, and in an earlier test by 38 in VN."}, "notes": ["The spectrum is that of independent particles, without local fields or spin–orbit coupling. The free electrons' damping isn't calculated, but taken as 0.1 eV. The transitions between bands are smeared by 0.1 eV, and their lifetimes, which would smooth peaks and dips, are left out.", "A reflectance is a flat surface's at normal incidence, and the colour is that of its mirror reflection in daylight. They and ε are means over polarisations. The film is free-standing and has that mean ε, and the sunlight is AM1.5G. The sphere is far smaller than the wavelength, and a value for a range is a mean over photon energy.", "These are the figures of the magnetic order that is given, and can change much with that order. The plasma energy and colour can be far off if the moments are false.", "The lowest plasmon is taken as the first energy at which ε₁ rises through zero with an ε₂ under 2, or under 5 if that zero is sharp.", "The remaining notes are on the crystal's structure and ground state.", "r²SCAN can give a metal moments that are too large, or that the real one lacks, and can choose the wrong order.", "r²SCAN's large moments on Mn made several metals' volumes over 5% too large in our tests."], "caution": "The crystal's structure or ground state is in some doubt; see the notes after the results.", "structure": {"cell": {"a": 3.846, "c": 3.631}, "sites": [["Mn", "2e", 0, 0.5, 0.5], ["Ru", "1a", 0, 0, 0], ["Ir", "1c", 0.5, 0.5, 0]], "relaxed_in": "r²SCAN", "starting_structure": "a calculated one from the Open Quantum Materials Database"}, "values": {"unscreened_plasma_energy_of_free_electrons_eV": 5.61, "least_unscreened_plasma_energy_over_polarisations_eV": 4.5, "polarisation_of_plasmon_and_onset": "across c", "lowest_plasmon_eV": null, "interband_onset_eV": null, "reflectance_percent": {"450 nm": 68, "550 nm": 65, "633 nm": 62, "650 nm": 62}, "permittivity_at_633_nm": {"ε1": 8.5, "ε2": 42}, "interband_ε2": {"0.5 eV": 37, "0.75 eV": 36, "1 eV": 32, "1.25 eV": 29, "1.5 eV": 36, "2 eV": 41, "3 eV": 27, "5 eV": 7.9}, "colour_CIELAB": {"L*": 84, "a*": -2, "b*": -3, "C*": 3}, "sunlight_absorbed_by_an_opaque_piece_percent": 35, "daylight_through_a_10_nm_film_percent": 8, "width_of_hyperbolic_range_eV": 0.0, "absorption_of_a_small_sphere_in_water_um2_per_um3": {"400 to 700 nm": 6.8, "700 to 1350 nm": 3.3}, "mean_interband_ε2_from_800_to_2500_nm": 33}, "ground_state": {"method": "r²SCAN", "program": "dft", "energy_above_hull_meV_per_atom": 12, "magnetic_order": "antiferromagnetic"}, "notes_on_the_results": {"notes": ["The free electrons' plasma energy is 5.61 eV (6.1 across c and 4.5 along c). The plasmon is given for light polarised across c, where the crystal conducts best. That polarisation's ε₁ first rises through zero at 1.32 eV, but with an ε₂ of 28 that is too damped to count as a plasmon. That polarisation has no plasmon up to 24 eV.", "Up to 8 eV, the mean ε₂ of the transitions between bands has a local peak of 46 at 2.3 eV. For light polarised across c, the ε₂ of the transitions between bands is already over 1 at 0.3 eV, the lowest energy that is looked at, so no onset is given.", "At 633 nm, depending on the polarisation, it reflects 59% across c and 67% along c, a contrast of 7 points by the unrounded values.", "The absorption of a small sphere of it in water has no strong, clear peak between 0.5 and 5 eV, but rises to 61 μm² per μm³ by 5 eV. The sphere's plasmon needs ε₁ near −3.5 and a small ε₂.", "From 0.68 eV to 1.31 eV, ε₁ is negative for one polarisation and positive for another, and that is the widest of several such stretches. But to count as hyperbolic it has to be larger in size than ε₂ in both, and no such range is 0.05 eV wide. Within that stretch it comes nearest at 0.81 eV, where ε is −26 + 48i across c and 14 + 26i along c.", "The remaining notes are on the crystal's structure and ground state.", "The crystal's relaxation moved far from the starting structure.", "The crystal's relaxation began in space group Pmm2 with 4 atoms in the primitive cell, and ended within 0.03 Å of the higher symmetry of space group P4/mmm."]}, "run_times": {"this_property": ["r²SCAN single point with independent-particle optics (4 atoms, 3,744 k-points, 1,872-point k-mesh for the optics, 71 bands, k·p interpolation between the k-points, spin-polarised): 65 s on 16 vCPUs (AMD EPYC)."]}}